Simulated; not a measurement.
{"series": "Permittivity and gap: rutile TiO₂ with 2 Al for Ti and 1 O vacancy in 16 formula units, in the lowest arrangement found, as a (101) film strained towards the lattice of SnO₂", "what_changes": "the share of the misfit", "about": "These values are gathered from the members' own records, and the series may have further members that aren't given here. A pair of members is compared in the methods that have both. The methods disagree on it if two put it in opposite orders, each by more than any stated margin, and it's otherwise too close to tell if one is within that margin. Signs are counted likewise. A percentage is null where the mean size is within the margin. Agreement between methods doesn't show that they're right.", "quantities": [{"methods_and_checks": ["DFT in VASP at 0 K, in small ordered cells, from structures that the learned potential PET-MAD proposed. Each functional has its own relaxations. A ferroelectric cell's permittivity is that of one frozen domain. So a dopant or strain that makes it more polar can lower it here, and yet raise it at room temperature, by bringing the Curie point nearer. No such permittivity has a check against measurements. Of the checks against measurements that bear on such cells, r²SCAN+rVV10 passed 1 and missed 4, as the members' records say. It missed the check of changes with doping and alloying. A doped cell is one arrangement in one shape of cell, either of which can decide the sign of a change. Undoped rutile TiO₂ is much too soft here. Its permittivity in r²SCAN+rVV10 is about 270 along a and 440 along c, against a measured 90 and 167 at room temperature, and 115 and 251 at 4 K (Samara and Peercy). So it probably turns polar too readily with strain or dopants. In PBEsol even the stress-free crystal distorts, by its vibration at (½, ½, ¼), which the real one doesn't."], "members": [{"member": "0%", "note": "By formal charges, its ions' shifts give a polarisation in µC/cm² of 7.6 in r²SCAN+rVV10, 10.4 in PBEsol and 7.9 in the LDA. Its own record lists a doubt.", "PBEsol": 4.0, "LDA": 3.0}, {"member": "50%", "note": "Its own record lists a doubt."}, {"member": "100%", "note": "Its own record lists a doubt."}]}, {"methods_and_checks": ["DFT in VASP at 0 K, in small ordered cells, from structures that the learned potential PET-MAD proposed. Each functional has its own relaxations. A ferroelectric cell's permittivity is that of one frozen domain. So a dopant or strain that makes it more polar can lower it here, and yet raise it at room temperature, by bringing the Curie point nearer. No such permittivity has a check against measurements. Of the checks against measurements that bear on such cells, r²SCAN+rVV10 passed 1 and missed 4, as the members' records say. It missed the check of changes with doping and alloying. A doped cell is one arrangement in one shape of cell, either of which can decide the sign of a change. Undoped rutile TiO₂ is much too soft here. Its permittivity in r²SCAN+rVV10 is about 270 along a and 440 along c, against a measured 90 and 167 at room temperature, and 115 and 251 at 4 K (Samara and Peercy). So it probably turns polar too readily with strain or dopants. In PBEsol even the stress-free crystal distorts, by its vibration at (½, ½, ¼), which the real one doesn't."], "members": [{"member": "0%", "note": "By formal charges, its ions' shifts give a polarisation in µC/cm² of 7.6 in r²SCAN+rVV10, 10.4 in PBEsol and 7.9 in the LDA. Its own record lists a doubt.", "PBEsol": 5.8, "LDA": 5.1}, {"member": "50%", "note": "Its own record lists a doubt."}, {"member": "100%", "note": "Its own record lists a doubt."}]}, {"quantity": "the permittivity between fields of ±1 MV/cm normal to the film", "methods_and_checks": ["DFT in VASP at 0 K, in small ordered cells, from structures that the learned potential PET-MAD proposed. Each functional has its own relaxations. Of the checks against measurements that bear on such cells, r²SCAN+rVV10 passed none and missed 1, as the members' records say. A doped cell is one arrangement in one shape of cell, either of which can decide the sign of a change."], "members": [{"member": "0%", "note": "The field switches it in PBEsol. Its own record lists a doubt.", "PBEsol": 235.0, "LDA": 175.0}, {"member": "50%", "note": "The field switches it in every functional. Its own record lists a doubt."}, {"member": "100%", "note": "Its own record lists a doubt."}]}, {"quantity": "the gap, in eV", "methods_and_checks": ["DFT in VASP at 0 K, in small ordered cells, from structures that the learned potential PET-MAD proposed. Each functional has its own relaxations, but for the hybrids and any G₀W₀, which are on the r²SCAN+rVV10 structures. Of the checks against measurements that bear on such cells, HSE06 passed 1 and missed none, as the members' records say. A doped cell is one arrangement in one shape of cell, either of which can decide the sign of a change."], "members": [{"member": "0%", "note": "Its own record lists a doubt.", "PBEsol": 2.01, "LDA": 1.93, "HSE06": 3.51, "dielectric-dependent hybrid": 3.3}, {"member": "50%", "note": "Its own record lists a doubt.", "PBEsol": 2.1, "LDA": 2.03, "HSE06": 3.62, "dielectric-dependent hybrid": 3.47}, {"member": "100%", "note": "Its own record lists a doubt.", "PBEsol": 2.27, "LDA": 2.13, "HSE06": 3.71, "dielectric-dependent hybrid": 3.63}], "agreement": {"margin": 0.02, "all methods": {"on_each_member's_sign": {"agree": 3, "disagree": 0}, "on_each_pair's_order": {"agree": 3, "disagree": 0}}}}]}